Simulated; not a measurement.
{"material": "amorphous SiO₂/largely crystalline HfO₂ with an oxide layer of 75% Dy and 25% Cs", "family": "dipole layers between amorphous silica and largely crystalline hafnia", "design": {"dopant": "Dy", "codopant": "Cs", "share": 25}, "added_cations_1e14_per_cm2": {"Cs": 1.81, "Dy": 5.44}, "method": "Learned potentials made this structure. NEP89 quenched the two films, and PET-MAD relaxed them, and then, with every mass set to 25 u, melted the middle of the stack at 5000 K, held it at 3200 K for 4.5 ps, cooled it to 1400 K in 9 ps and then to 100 K, and relaxed it. r²SCAN in our DFT code at 500 eV (PAW, Γ point, dipole correction) then relaxed it for up to 12 steps, towards 0.12 eV/Å. Atoms tagged 0 stayed where the potentials put them, and those tagged 2 moved as one body. The undoped stacks' and crystalline oxides' values were calculated beforehand in our DFT code, with the same PAW files. A threshold shift is the vacuum step of a blank, which is the same stack with a layer of HfO₂, less this stack's. The learned potential is poor for open 4f shells, so it melted Y in place of Dy, and only the DFT relaxation tells the two apart. There Dy is trivalent, with its 4f electrons held in the core, so their levels are left out of the gap.", "check_against_measurements": "This method missed its check: for six elements, differences between mean shifts were 0.32 V off, where 0.25 was allowed and predicting no change gives 0.44. That supports a large change's direction, and not its size. The other quantities are unchecked. No measured shift was compared for Cs. Measured with Dy alone, in other stacks: about −0.25 V from a 1 nm cap, of which an unknown share reached the interface (Van Elshocht et al., Journal of Vacuum Science and Technology B 27, 209, 2009).", "limits": "There is no silicon channel, gate metal or fixed charge, and the layer was put at the interface by hand. The potentials have no explicit long-range electrostatics. PET-MAD's energies favour large dipoles more than r²SCAN's do, so it probably exaggerates differences between layers. The slab's free faces can set its gap. The melt's height is fixed by an assumed volume for each oxide, which the added thickness mostly repeats.", "note": "This is one small glass. Its step scatters from glass to glass by 0.6 to 1.2 V, depending on the layer, so only the mean of many is a prediction. A state's shares are as our DFT code divides it among the atoms, and another division would give other shares.", "caution": "Some of these results are doubtful; see the notes after them.", "zero_of_the_shifts": "The blank only adds HfO₂ to HfO₂, which should shift nothing, yet its vacuum step lies 0.26 ± 0.05 V from that of the stack with no layer, for an unknown cause. So the zero of these shifts is unsure by about that much, and those from the blank were mostly more negative than the measured ones.", "threshold_shift_of_all_cells_V": {"mean": -0.76, "standard_error": 0.079, "cells": 125, "mean_from_the_stack_with_no_layer": -0.489}, "r2SCAN": {"vacuum_step_hafnia_less_silica_eV": -1.813, "slab_gap_eV": 4.157, "highest_filled_state_shares": {"Si": 0.0, "O": 0.94, "Hf": 0.05, "Dy": 0.01, "Cs": 0.0}, "lowest_empty_state_shares": {"Si": 0.0, "O": 0.4, "Hf": 0.6, "Dy": 0.0, "Cs": 0.0}, "threshold_shift_V": 0.286, "largest_force_left_eV_per_angstrom": 0.299, "dopants": {"Cs": {"effective_coordination_number": 5.61, "oxygen_bond_angstrom": 3.076, "share_of_its_oxygens_on_Si": 0.38, "share_of_its_oxygens_on_Hf": 0.69}, "Dy": {"effective_coordination_number": 5.14, "oxygen_bond_angstrom": 2.26, "share_of_its_oxygens_on_Si": 0.5, "share_of_its_oxygens_on_Hf": 0.64}}, "Si_O_Si_bridges": 42, "oxygens_on_one_Si": 12, "O_O_bonds": 0}, "structure_from_the_learned_potentials": {"cell_angstrom": [10.5, 10.5, 30.0], "elements": "Si Si O O Si O Si O Si Si O O O O O O Si O O Si O O Si O O O O O Si O O O O Si O O Si Si O O Si O Si Si O O Si Si O O O O O O Si O O O O O O O Si O O Si O Si Si O O Si O O O Hf Hf O Hf Hf O Hf Hf O O O O O O Hf O O O O O O O O O Hf Hf O O O Hf Hf O O O Hf O O O O Hf O Hf O O Hf Hf O Hf Hf Hf Hf O O O O O Hf O Hf O O O O O Hf O O O Hf O O O Dy O O O Dy Cs Dy Cs O O Dy Dy O Dy O", "tags": "101011110001111000100001101100000001100111100011101010011100011000010001112212221112122122111221222121121112122221211122121121211122221121211122111111111111111111", "positions_angstrom": [[10.264, 4.021, 12.068], [3.743, 7.962, 6.457], [0.723, 1.002, 13.772], [6.683, 7.696, 8.352], [4.932, 5.695, 14.606], [1.294, 7.66, 9.911], [5.073, 10.362, 12.709], [2.703, 5.594, 9.476], [7.82, 4.75, 7.51], [2.595, 2.684, 7.787], [5.491, 1.182, 6.624], [2.195, 9.422, 11.502], [2.178, 8.284, 13.955], [3.465, 0.315, 13.186], [7.372, 9.855, 9.409], [7.615, 5.301, 9.029], [2.109, 6.927, 8.767], [10.08, 1.79, 8.623], [6.2, 6.69, 10.759], [6.416, 6.373, 9.237], [4.412, 10.348, 8.586], [3.906, 3.559, 8.106], [4.159, 0.345, 7.049], [6.054, 0.486, 13.775], [4.562, 8.782, 12.786], [9.396, 4.462, 7.347], [4.467, 2.884, 13.006], [5.422, 0.08, 11.126], [6.806, 7.455, 6.74], [1.114, 6.364, 7.635], [6.284, 1.548, 9.12], [2.072, 2.208, 9.223], [2.573, 7.153, 5.605], [4.028, 4.717, 9.227], [5.128, 5.672, 8.574], [0.047, 3.683, 10.463], [8.749, 8.999, 9.663], [6.64, 1.864, 7.555], [7.368, 5.939, 6.485], [0.094, 8.164, 12.284], [0.84, 8.784, 10.941], [7.77, 8.853, 16.752], [10.193, 1.174, 12.562], [9.496, 8.738, 6.812], [3.752, 9.564, 6.157], [1.523, 3.654, 7.113], [2.96, 9.202, 12.938], [0.555, 2.257, 9.849], [4.47, 4.096, 10.658], [0.493, 5.216, 5.417], [8.363, 8.222, 11.088], [6.892, 3.44, 7.278], [9.134, 10.408, 12.616], [9.544, 8.254, 8.374], [1.056, 6.641, 6.043], [10.171, 9.679, 10.218], [0.593, 1.302, 11.179], [9.501, 2.653, 12.661], [3.296, 7.754, 8.022], [2.926, 1.389, 6.896], [8.011, 1.134, 7.157], [8.291, 8.031, 13.668], [5.172, 4.042, 12.122], [10.473, 7.84, 5.86], [5.292, 7.533, 6.125], [9.605, 1.288, 7.129], [10.063, 10.273, 6.747], [5.833, 0.076, 9.571], [0.107, 3.94, 6.409], [7.954, 8.522, 6.27], [10.096, 2.412, 6.021], [9.074, 8.776, 12.49], [8.654, 5.976, 20.342], [8.215, 0.924, 19.235], [1.935, 4.037, 22.766], [8.655, 0.536, 24.148], [3.109, 4.287, 16.443], [4.653, 7.541, 22.572], [3.408, 0.538, 24.157], [6.069, 2.287, 23.047], [5.944, 5.667, 20.91], [8.056, 7.3, 15.689], [1.875, 2.198, 19.295], [9.906, 4.04, 22.561], [0.637, 4.125, 18.921], [9.905, 0.539, 22.565], [4.704, 2.291, 24.524], [5.589, 0.648, 18.739], [4.654, 0.542, 22.569], [0.822, 5.788, 23.047], [0.427, 0.874, 18.696], [8.299, 3.706, 19.277], [0.327, 2.298, 20.871], [9.903, 7.539, 22.562], [1.934, 7.54, 22.767], [6.873, 2.16, 16.728], [9.952, 2.29, 24.522], [7.512, 9.289, 24.571], [7.512, 5.784, 24.576], [6.85, 2.287, 18.652], [6.069, 9.288, 23.049], [3.389, 6.01, 15.032], [1.262, 4.401, 15.617], [2.262, 2.288, 24.583], [9.867, 7.636, 20.466], [9.875, 0.387, 20.265], [3.457, 5.644, 20.535], [2.263, 9.288, 24.582], [0.556, 9.282, 20.934], [3.407, 7.538, 24.159], [7.184, 0.538, 22.756], [4.654, 4.045, 22.572], [1.934, 0.538, 22.769], [5.522, 9.321, 20.818], [0.821, 2.288, 23.051], [5.832, 2.304, 20.807], [7.168, 5.574, 19.032], [3.168, 7.96, 19.464], [9.953, 9.284, 24.522], [8.658, 7.534, 24.148], [9.866, 4.199, 20.432], [7.511, 2.285, 24.57], [4.481, 0.67, 20.424], [4.779, 7.406, 20.447], [0.82, 9.287, 23.05], [2.015, 6.372, 19.35], [7.184, 4.038, 22.757], [3.209, 3.422, 18.339], [6.33, 6.553, 14.777], [6.763, 4.009, 12.187], [7.181, 7.536, 22.764], [3.407, 4.038, 24.158], [9.953, 5.785, 24.519], [8.657, 4.035, 24.146], [0.66, 5.855, 20.956], [8.623, 9.091, 20.087], [4.704, 5.789, 24.533], [8.17, 5.938, 17.276], [2.261, 5.788, 24.578], [4.512, 3.959, 20.394], [5.769, 4.127, 18.767], [3.222, 2.453, 20.826], [4.706, 9.29, 24.528], [6.067, 5.786, 23.055], [2.264, 5.895, 17.498], [4.883, 5.464, 12.98], [0.227, 7.186, 18.711], [5.514, 2.239, 15.007], [9.462, 5.361, 12.435], [3.341, 2.414, 15.554], [10.044, 6.776, 15.427], [6.999, 9.445, 18.717], [9.382, 0.814, 16.035], [7.333, 6.104, 12.407], [2.469, 9.377, 16.877], [2.927, 0.491, 19.292], [5.114, 4.388, 15.589], [2.376, 2.391, 13.604], [10.49, 5.47, 17.125], [1.241, 4.2, 12.801], [1.215, 6.226, 14.024], [6.123, 7.351, 18.917]]}, "structure_after_r2SCAN": {"cell_angstrom": [10.5, 10.5, 30.0], "elements": "Si Si O O Si O Si O Si Si O O O O O O Si O O Si O O Si O O O O O Si O O O O Si O O Si Si O O Si O Si Si O O Si Si O O O O O O Si O O O O O O O Si O O Si O Si Si O O Si O O O Hf Hf O Hf Hf O Hf Hf O O O O O O Hf O O O O O O O O O Hf Hf O O O Hf Hf O O O Hf O O O O Hf O Hf O O Hf Hf O Hf Hf Hf Hf O O O O O Hf O Hf O O O O O Hf O O O Hf O O O Dy O O O Dy Cs Dy Cs O O Dy Dy O Dy O", "tags": "101011110001111000100001101100000001100111100011101010011100011000010001112212221112122122111221222121121112122221211122121121211122221121211122111111111111111111", "positions_angstrom": [[10.285, 4.052, 11.996], [3.743, 7.962, 6.457], [0.761, 1.017, 13.746], [6.683, 7.696, 8.352], [4.932, 5.811, 14.52], [1.287, 7.675, 9.89], [5.071, 10.369, 12.655], [2.706, 5.599, 9.493], [7.82, 4.75, 7.51], [2.595, 2.684, 7.787], [5.491, 1.182, 6.624], [2.202, 9.507, 11.396], [2.19, 8.312, 13.818], [3.481, 0.332, 13.163], [7.362, 9.857, 9.376], [7.615, 5.301, 9.029], [2.109, 6.927, 8.767], [10.08, 1.79, 8.623], [6.189, 6.675, 10.761], [6.416, 6.373, 9.237], [4.412, 10.348, 8.586], [3.906, 3.559, 8.106], [4.159, 0.345, 7.049], [6.093, 0.462, 13.693], [4.555, 8.794, 12.686], [9.396, 4.462, 7.347], [4.286, 2.933, 12.942], [5.41, 0.109, 11.086], [6.806, 7.455, 6.74], [1.114, 6.364, 7.635], [6.284, 1.548, 9.12], [2.072, 2.208, 9.223], [2.573, 7.153, 5.605], [4.028, 4.717, 9.227], [5.128, 5.672, 8.574], [0.051, 3.692, 10.406], [8.741, 9.019, 9.635], [6.64, 1.864, 7.555], [7.368, 5.939, 6.485], [0.126, 8.209, 12.215], [0.846, 8.842, 10.87], [7.914, 8.649, 16.612], [10.227, 1.205, 12.54], [9.496, 8.738, 6.812], [3.752, 9.564, 6.157], [1.523, 3.654, 7.113], [2.964, 9.256, 12.82], [0.559, 2.258, 9.83], [4.531, 4.108, 10.63], [0.493, 5.216, 5.417], [8.368, 8.247, 11.058], [6.892, 3.44, 7.278], [9.165, 10.435, 12.602], [9.544, 8.254, 8.374], [1.056, 6.641, 6.043], [10.159, 9.723, 10.166], [0.582, 1.305, 11.149], [9.549, 2.693, 12.648], [3.296, 7.754, 8.022], [2.926, 1.389, 6.896], [8.011, 1.134, 7.157], [8.371, 8.018, 13.609], [5.037, 4.131, 12.163], [10.473, 7.84, 5.86], [5.292, 7.533, 6.125], [9.605, 1.288, 7.129], [10.063, 10.273, 6.747], [5.829, 0.075, 9.545], [0.107, 3.94, 6.409], [7.954, 8.522, 6.27], [10.096, 2.412, 6.021], [9.113, 8.806, 12.435], [8.62, 5.754, 20.039], [8.2, 0.723, 18.941], [1.899, 3.826, 22.439], [8.619, 0.325, 23.821], [3.336, 4.26, 16.421], [4.618, 7.331, 22.246], [3.372, 0.327, 23.831], [6.033, 2.077, 22.721], [5.925, 5.447, 20.587], [8.189, 7.136, 15.521], [1.82, 2.006, 19.043], [9.87, 3.83, 22.235], [0.436, 3.7, 18.508], [9.869, 0.328, 22.239], [4.668, 2.081, 24.197], [5.561, 0.445, 18.414], [4.618, 0.331, 22.243], [0.786, 5.577, 22.721], [0.424, 0.609, 18.439], [8.178, 3.488, 19.132], [0.303, 2.08, 20.585], [9.867, 7.329, 22.236], [1.898, 7.329, 22.441], [6.972, 2.107, 16.486], [9.916, 2.08, 24.195], [7.476, 9.078, 24.245], [7.476, 5.573, 24.25], [6.823, 2.092, 18.396], [6.033, 9.077, 22.723], [3.498, 6.215, 15.174], [1.585, 4.245, 15.408], [2.226, 2.078, 24.256], [9.746, 7.426, 20.163], [9.856, 0.158, 19.974], [3.447, 5.572, 20.17], [2.227, 9.078, 24.256], [0.552, 9.009, 20.602], [3.371, 7.328, 23.833], [7.148, 0.327, 22.429], [4.618, 3.835, 22.245], [1.898, 0.328, 22.443], [5.585, 9.141, 20.523], [0.785, 2.077, 22.724], [5.759, 2.126, 20.467], [7.151, 5.338, 18.711], [3.306, 8.011, 19.2], [9.917, 9.074, 24.195], [8.622, 7.324, 23.822], [9.836, 3.979, 20.109], [7.475, 2.075, 24.244], [4.452, 0.479, 20.104], [4.858, 7.23, 20.136], [0.784, 9.077, 22.724], [2.003, 6.56, 19.186], [7.148, 3.828, 22.431], [3.205, 3.351, 18.292], [6.398, 6.566, 14.566], [6.614, 4.065, 12.512], [7.145, 7.325, 22.437], [3.371, 3.827, 23.832], [9.917, 5.575, 24.192], [8.621, 3.825, 23.82], [0.651, 5.646, 20.609], [8.558, 8.922, 19.885], [4.668, 5.578, 24.207], [8.256, 5.681, 17.016], [2.225, 5.578, 24.252], [4.4, 3.789, 20.046], [5.704, 3.95, 18.417], [3.162, 2.227, 20.585], [4.67, 9.08, 24.202], [6.031, 5.575, 22.728], [2.264, 5.734, 17.481], [4.589, 5.554, 12.926], [0.144, 7.032, 18.413], [5.693, 2.356, 14.731], [9.44, 5.374, 12.3], [3.607, 2.386, 15.596], [10.17, 6.593, 15.216], [6.991, 9.281, 18.468], [9.407, 0.58, 15.92], [7.398, 6.131, 12.361], [3.049, 9.403, 16.462], [2.93, 0.355, 18.938], [5.199, 4.474, 15.444], [2.312, 2.524, 13.796], [10.614, 5.271, 16.91], [1.257, 4.261, 12.716], [1.393, 6.244, 13.896], [6.164, 7.151, 18.592]]}, "notes_on_the_results": {"known_limit": "Where our DFT code holds a lanthanide's 4f shell in the core, it uses pslibrary's PAW files with an added f projector. That projector was set by agreement with VASP, so a repeat in VASP isn't wholly independent. "}, "run_times": ["melt and quench of 2 cells with the learned potential PET-MAD, 64 runs (162 atoms): 1,912 to 5,877 s each on 4 vCPUs (AMD EPYC, Intel Xeon).", "r²SCAN relaxation in our DFT code, 126 runs (162 atoms): 134 to 1,678 s each on 16 vCPUs (AMD EPYC, Intel Xeon).", "HSE06 single point in our DFT code, 4 runs (162 atoms): 499 to 772 s each on 16 vCPUs (AMD EPYC)."]}